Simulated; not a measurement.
{"formula": "Y3Pt2Ge3", "space_group": "Cmcm", "property": "electric field gradients and quadrupole couplings", "method": {"name": "r²SCAN", "program": "dft", "known_error": "These runs use's own PAW data, which differ from the ground state's."}, "notes": ["The gradients are for atoms at rest. Vzz is the tensor's principal value of largest size. A coupling is the size of eQVzz/h, for the isotope's tabulated quadrupole moment Q (Stone, IAEA, INDC(NDS)-0833, 2021). A site's number counts its element's sites in the structure's order.", "Spin–orbit coupling is left out, which can move the gradients at and beside Pt. In our tests it moved some heavy elements' by next to nothing, and Bi's in Bi₂Se₃ by over half.", "We haven't compared a gradient at Pt with measurement, so the known error doesn't cover it."], "caution": "Some of these results are doubtful; see the notes after them.", "values": {"sites": {"Y1": {"Vzz_1e21_V_per_m2": 4.72, "asymmetry": 0.26}, "Y2": {"Vzz_1e21_V_per_m2": -2.66, "asymmetry": 0.3}, "Pt": {"Vzz_1e21_V_per_m2": 21.2, "asymmetry": 0.32, "Vzz_axis": "at 87° to its shortest bond (to Ge)"}, "Ge1": {"Vzz_1e21_V_per_m2": 4.73, "asymmetry": 0.34, "isotope": "73Ge", "quadrupole_coupling_size_MHz": 22.4, "highest_NQR_line_MHz": 3.7}, "Ge2": {"Vzz_1e21_V_per_m2": 10.5, "asymmetry": 0.22, "isotope": "73Ge", "quadrupole_coupling_size_MHz": 49.5, "highest_NQR_line_MHz": 8.22}}}, "structure": {"cell": {"a": 4.332, "b": 10.455, "c": 14.415}, "sites": [["Y", "4c", 0, 0.1305, 0.25], ["Y", "8f", 0, 0.4056, 0.1089], ["Pt", "8f", 0, 0.3092, 0.6047], ["Ge", "4c", 0, 0.838, 0.25], ["Ge", "8f", 0, 0.1166, 0.0341]], "relaxed_in": "r²SCAN", "starting_structure": "a calculated one from the Alexandria database"}, "ground_state": {"method": "r²SCAN", "program": "dft", "energy_above_hull_meV_per_atom": 0, "magnetic_order": "none"}, "notes_on_the_results": {"notes": ["By Löwdin's projections in the DFT code, Pt's d orbitals hold 8.96 electrons, and dxy + dx²−y² − (dxz + dyz)/2 − dz² is −0.04, with z along the axis of Vzz. These counts move charge from anions to cations, so they compare only between sites with like neighbours, and to about 0.03 electron. A positive imbalance makes Vzz more positive, but uneven p orbitals, which aren't counted, often outweigh it.", "The gradient at Pt is what is left of large parts that cancel.", "At Y1, Y2, Ge1 and Ge2, a coarser mesh of k-points may change the gradient by up to a quarter, or by 0.04 × 10²¹ V/m² where it is small."]}, "run_times": {"this_property": ["r²SCAN single point with electric field gradients (16 atoms, 648 k-points): 2.4 min on 4 vCPUs (Intel Xeon).", "r²SCAN single point with electric field gradients on a coarser k-mesh as a check (16 atoms, 288 k-points): 24 s on 4 vCPUs (AMD EPYC).", "r²SCAN single point (16 atoms, 288 k-points): 18 s on 16 vCPUs (AMD EPYC).", "Together these used 16 vCPU-minutes."]}}